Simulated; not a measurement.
{"series": "Responses to fields and strains: ZrO2 with 2 Ce on cation sites, in a cell of 32 formula units, as a (001) film", "what_changes": "the strain", "about": "These values are gathered from the members' own records, and the series may have further members that aren't given here. A pair of members is compared in the methods that have both. The methods disagree on it if two put it in opposite orders, each by more than any stated margin, and it's otherwise too close to tell if one is within that margin. Signs are counted likewise. A percentage is null where the mean size is within the margin. Agreement between methods doesn't show that they're right.", "quantities": [{"quantity": "the polar phase's static permittivity normal to the film", "methods_and_checks": ["DFT, for one domain at 0 K, from structures that the learned potential PET-MAD proposed. Each functional has its own relaxations. Against measurements, the static permittivity of stress-free cells in r²SCAN+rVV10 had errors of −31 to +145% (8 values) in HfO2 and its alloys and −11 to +27% (6 values) in ZrO2 and its alloys."], "members": [{"member": "-3%", "r²SCAN+rVV10": 27.9, "r²SCAN": 28.4, "PBEsol": 28.9, "LDA": 27.8}, {"member": "-2%", "r²SCAN+rVV10": 28.0, "r²SCAN": 28.6, "PBEsol": 28.9, "LDA": 27.6}, {"member": "-1%", "r²SCAN+rVV10": 28.2, "r²SCAN": 29.0, "PBEsol": 29.2, "LDA": 27.6}, {"member": "0%", "r²SCAN+rVV10": 28.8, "r²SCAN": 29.7, "PBEsol": 29.7, "LDA": 27.8}, {"member": "1%", "r²SCAN+rVV10": 29.6, "r²SCAN": 30.7, "PBEsol": 30.5, "LDA": 28.3}, {"member": "2%", "r²SCAN+rVV10": 30.7, "r²SCAN": 32.0, "PBEsol": 31.6, "LDA": 29.1}, {"member": "3%", "r²SCAN+rVV10": 32.1, "r²SCAN": 34.1, "PBEsol": 33.2, "LDA": 30.2}], "agreement": {"margin": 0.3, "all methods": {"on_each_member's_sign": {"agree": 7, "disagree": 0}, "on_each_pair's_order": {"agree": 15, "disagree": 0, "too_close_to_tell": 6}}, "r²SCAN against r²SCAN+rVV10": {"on_each_member's_sign": {"agree": 7, "disagree": 0}, "on_each_pair's_order": {"agree": 18, "disagree": 0, "too_close_to_tell": 3}, "mean_difference": 1.03, "mean_absolute_difference_as_percent_of_the_mean_size": 3.5, "mean_absolute_difference_in_changes_between_members_as_percent_of_their_mean_size": 32.0}, "PBEsol against r²SCAN+rVV10": {"on_each_member's_sign": {"agree": 7, "disagree": 0}, "on_each_pair's_order": {"agree": 18, "disagree": 0, "too_close_to_tell": 3}, "mean_difference": 0.957, "mean_absolute_difference_as_percent_of_the_mean_size": 3.3, "mean_absolute_difference_in_changes_between_members_as_percent_of_their_mean_size": 4.6}, "LDA against r²SCAN+rVV10": {"on_each_member's_sign": {"agree": 7, "disagree": 0}, "on_each_pair's_order": {"agree": 15, "disagree": 0, "too_close_to_tell": 6}, "mean_difference": -0.986, "mean_absolute_difference_as_percent_of_the_mean_size": 3.4, "mean_absolute_difference_in_changes_between_members_as_percent_of_their_mean_size": 43.8}}}, {"quantity": "the polar phase's e33, in C/m²", "methods_and_checks": ["DFT, for one domain at 0 K, from structures that the learned potential PET-MAD proposed. Each functional has its own relaxations. Signs are for an axis along the polarisation, as counted from the fluorite structure. This quantity wasn't checked against measurements in HfO2 or ZrO2."], "members": [{"member": "-3%", "r²SCAN+rVV10": -0.74, "r²SCAN": -0.47, "PBEsol": -0.65, "LDA": -0.98}, {"member": "-2%", "r²SCAN+rVV10": -1.11, "r²SCAN": -0.86, "PBEsol": -1.01, "LDA": -1.32}, {"member": "-1%", "r²SCAN+rVV10": -1.45, "r²SCAN": -1.22, "PBEsol": -1.34, "LDA": -1.61}, {"member": "0%", "r²SCAN+rVV10": -1.77, "r²SCAN": -1.56, "PBEsol": -1.65, "LDA": -1.89}, {"member": "1%", "r²SCAN+rVV10": -2.08, "r²SCAN": -1.9, "PBEsol": -1.96, "LDA": -2.16}, {"member": "2%", "r²SCAN+rVV10": -2.37, "r²SCAN": -2.23, "PBEsol": -2.26, "LDA": -2.43}, {"member": "3%", "r²SCAN+rVV10": -2.66, "r²SCAN": -2.66, "PBEsol": -2.58, "LDA": -2.7}], "agreement": {"margin": 0.015, "all methods": {"on_each_member's_sign": {"agree": 7, "disagree": 0}, "on_each_pair's_order": {"agree": 21, "disagree": 0}}, "r²SCAN against r²SCAN+rVV10": {"on_each_member's_sign": {"agree": 7, "disagree": 0}, "on_each_pair's_order": {"agree": 21, "disagree": 0}, "mean_difference": 0.183, "mean_absolute_difference_as_percent_of_the_mean_size": 10.5, "mean_absolute_difference_in_changes_between_members_as_percent_of_their_mean_size": 12.1}, "PBEsol against r²SCAN+rVV10": {"on_each_member's_sign": {"agree": 7, "disagree": 0}, "on_each_pair's_order": {"agree": 21, "disagree": 0}, "mean_difference": 0.104, "mean_absolute_difference_as_percent_of_the_mean_size": 6.0, "mean_absolute_difference_in_changes_between_members_as_percent_of_their_mean_size": 2.1}, "LDA against r²SCAN+rVV10": {"on_each_member's_sign": {"agree": 7, "disagree": 0}, "on_each_pair's_order": {"agree": 21, "disagree": 0}, "mean_difference": -0.13, "mean_absolute_difference_as_percent_of_the_mean_size": 7.5, "mean_absolute_difference_in_changes_between_members_as_percent_of_their_mean_size": 11.0}}}, {"quantity": "the polar phase's d33 with its plane clamped, in pm/V", "methods_and_checks": ["DFT, for one domain at 0 K, from structures that the learned potential PET-MAD proposed. Each functional has its own relaxations. Signs are for an axis along the polarisation, as counted from the fluorite structure. This quantity wasn't checked against measurements in HfO2 or ZrO2."], "members": [{"member": "-3%", "r²SCAN+rVV10": -1.81, "r²SCAN": -1.15, "PBEsol": -1.63, "LDA": -2.34}, {"member": "-2%", "r²SCAN+rVV10": -2.81, "r²SCAN": -2.15, "PBEsol": -2.62, "LDA": -3.27}, {"member": "-1%", "r²SCAN+rVV10": -3.8, "r²SCAN": -3.15, "PBEsol": -3.61, "LDA": -4.2}, {"member": "0%", "r²SCAN+rVV10": -4.84, "r²SCAN": -4.2, "PBEsol": -4.64, "LDA": -5.16}, {"member": "1%", "r²SCAN+rVV10": -5.94, "r²SCAN": -5.34, "PBEsol": -5.76, "LDA": -6.21}, {"member": "2%", "r²SCAN+rVV10": -7.11, "r²SCAN": -6.59, "PBEsol": -6.98, "LDA": -7.38}, {"member": "3%", "note": "Its own record lists a doubt. The polar phase's softest strain has a modulus of 42 GPa in r²SCAN+rVV10, 22 GPa in r²SCAN, 38 GPa in PBEsol and 58 GPa in LDA, so the constants d that involve it are uncertain.", "r²SCAN+rVV10": -8.4, "r²SCAN": -8.45, "PBEsol": -8.41, "LDA": -8.64}], "agreement": {"margin": 0.05, "all methods": {"on_each_member's_sign": {"agree": 7, "disagree": 0}, "on_each_pair's_order": {"agree": 21, "disagree": 0}}, "r²SCAN against r²SCAN+rVV10": {"on_each_member's_sign": {"agree": 7, "disagree": 0}, "on_each_pair's_order": {"agree": 21, "disagree": 0}, "mean_difference": 0.526, "mean_absolute_difference_as_percent_of_the_mean_size": 10.9, "mean_absolute_difference_in_changes_between_members_as_percent_of_their_mean_size": 8.1}, "PBEsol against r²SCAN+rVV10": {"on_each_member's_sign": {"agree": 7, "disagree": 0}, "on_each_pair's_order": {"agree": 21, "disagree": 0}, "mean_difference": 0.151, "mean_absolute_difference_as_percent_of_the_mean_size": 3.1, "mean_absolute_difference_in_changes_between_members_as_percent_of_their_mean_size": 2.5}, "LDA against r²SCAN+rVV10": {"on_each_member's_sign": {"agree": 7, "disagree": 0}, "on_each_pair's_order": {"agree": 21, "disagree": 0}, "mean_difference": -0.356, "mean_absolute_difference_as_percent_of_the_mean_size": 7.2, "mean_absolute_difference_in_changes_between_members_as_percent_of_their_mean_size": 4.5}}}, {"quantity": "the monoclinic phase's static permittivity normal to the film, with its long axis (when stress-free) along the film's normal and its twofold axis in the film's plane", "methods_and_checks": ["DFT, for one domain at 0 K, from structures that the learned potential PET-MAD proposed. Each functional has its own relaxations. Against measurements, the static permittivity of stress-free cells in r²SCAN+rVV10 had errors of −31 to +145% (8 values) in HfO2 and its alloys and −11 to +27% (6 values) in ZrO2 and its alloys."], "members": [{"member": "-3%", "note": "In every method the monoclinic cell lies 40 to 43% of the way from the pure phase to the tetragonal phase, so its permittivity can be far from an undistorted one's.", "r²SCAN+rVV10": 18.3, "r²SCAN": 18.6, "PBEsol": 19.2, "LDA": 18.5}, {"member": "-2%", "r²SCAN+rVV10": 16.9, "r²SCAN": 17.1, "PBEsol": 17.4, "LDA": 16.6}, {"member": "-1%", "r²SCAN+rVV10": 17.1, "r²SCAN": 17.4, "PBEsol": 17.6, "LDA": 16.7}, {"member": "0%", "r²SCAN+rVV10": 17.4, "r²SCAN": 17.7, "PBEsol": 18.0, "LDA": 16.9}, {"member": "1%", "r²SCAN+rVV10": 17.8, "r²SCAN": 18.2, "PBEsol": 18.4, "LDA": 17.3}], "agreement": {"margin": 0.2, "all methods": {"on_each_member's_sign": {"agree": 5, "disagree": 0}, "on_each_pair's_order": {"agree": 8, "disagree": 0, "too_close_to_tell": 2}}, "r²SCAN against r²SCAN+rVV10": {"on_each_member's_sign": {"agree": 5, "disagree": 0}, "on_each_pair's_order": {"agree": 9, "disagree": 0, "too_close_to_tell": 1}, "mean_difference": 0.3, "mean_absolute_difference_as_percent_of_the_mean_size": 1.7, "mean_absolute_difference_in_changes_between_members_as_percent_of_their_mean_size": 11.4}, "PBEsol against r²SCAN+rVV10": {"on_each_member's_sign": {"agree": 5, "disagree": 0}, "on_each_pair's_order": {"agree": 9, "disagree": 0, "too_close_to_tell": 1}, "mean_difference": 0.62, "mean_absolute_difference_as_percent_of_the_mean_size": 3.5, "mean_absolute_difference_in_changes_between_members_as_percent_of_their_mean_size": 25.7}, "LDA against r²SCAN+rVV10": {"on_each_member's_sign": {"agree": 5, "disagree": 0}, "on_each_pair's_order": {"agree": 8, "disagree": 0, "too_close_to_tell": 2}, "mean_difference": -0.3, "mean_absolute_difference_as_percent_of_the_mean_size": 2.2, "mean_absolute_difference_in_changes_between_members_as_percent_of_their_mean_size": 45.7}}}, {"quantity": "the tetragonal phase's static permittivity normal to the film, with its fourfold axis in the film's plane", "methods_and_checks": ["DFT, for one domain at 0 K, from structures that the learned potential PET-MAD proposed. Each functional has its own relaxations. Against measurements, the static permittivity of stress-free cells in r²SCAN+rVV10 had errors of −31 to +145% (8 values) in HfO2 and its alloys and −11 to +27% (6 values) in ZrO2 and its alloys."], "members": [{"member": "-2%", "r²SCAN+rVV10": 49.2, "r²SCAN": 56.3, "PBEsol": 51.5, "LDA": 41.3}, {"member": "-1%", "r²SCAN+rVV10": 57.2, "r²SCAN": 66.7, "PBEsol": 61.1, "LDA": 47.8}, {"member": "0%", "r²SCAN+rVV10": 67.3, "r²SCAN": 79.9, "PBEsol": 73.0, "LDA": 55.1}, {"member": "1%", "r²SCAN+rVV10": 80.1, "PBEsol": 89.0, "LDA": 64.5}, {"member": "2%", "note": "In every method the tetragonal cell has distorted with the cell's own period, and only 0% of the Hf and Zr that could have eight bonds keep them. That can halve its permittivity.", "r²SCAN+rVV10": 21.6, "r²SCAN": 21.9, "PBEsol": 22.0, "LDA": 20.8}], "agreement": {"margin": 0.6, "all methods": {"on_each_member's_sign": {"agree": 5, "disagree": 0}, "on_each_pair's_order": {"agree": 10, "disagree": 0}}, "PBEsol against r²SCAN+rVV10": {"on_each_member's_sign": {"agree": 5, "disagree": 0}, "on_each_pair's_order": {"agree": 10, "disagree": 0}, "mean_difference": 4.24, "mean_absolute_difference_as_percent_of_the_mean_size": 7.7, "mean_absolute_difference_in_changes_between_members_as_percent_of_their_mean_size": 15.1}, "LDA against r²SCAN+rVV10": {"on_each_member's_sign": {"agree": 5, "disagree": 0}, "on_each_pair's_order": {"agree": 10, "disagree": 0}, "mean_difference": -9.18, "mean_absolute_difference_as_percent_of_the_mean_size": 16.7, "mean_absolute_difference_in_changes_between_members_as_percent_of_their_mean_size": 25.1}, "r²SCAN against r²SCAN+rVV10": {"on_each_member's_sign": {"agree": 4, "disagree": 0}, "on_each_pair's_order": {"agree": 6, "disagree": 0}, "mean_difference": 7.38, "mean_absolute_difference_as_percent_of_the_mean_size": 15.1, "mean_absolute_difference_in_changes_between_members_as_percent_of_their_mean_size": 27.1}}}, {"quantity": "the monoclinic phase's static permittivity normal to the film, with its long axis (when stress-free) in the film's plane and its twofold axis in the film's plane", "methods_and_checks": ["DFT, for one domain at 0 K, from structures that the learned potential PET-MAD proposed. Each functional has its own relaxations. Against measurements, the static permittivity of stress-free cells in r²SCAN+rVV10 had errors of −31 to +145% (8 values) in HfO2 and its alloys and −11 to +27% (6 values) in ZrO2 and its alloys."], "members": [{"member": "2%", "r²SCAN+rVV10": 23.0, "r²SCAN": 23.5, "PBEsol": 24.0, "LDA": 22.7}, {"member": "3%", "r²SCAN+rVV10": 23.0, "r²SCAN": 23.4, "PBEsol": 24.0, "LDA": 22.7}], "agreement": {"margin": 0.2, "all methods": {"on_each_member's_sign": {"agree": 2, "disagree": 0}, "on_each_pair's_order": {"agree": 0, "disagree": 0, "too_close_to_tell": 1}}, "r²SCAN against r²SCAN+rVV10": {"on_each_member's_sign": {"agree": 2, "disagree": 0}, "on_each_pair's_order": {"agree": 0, "disagree": 0, "too_close_to_tell": 1}, "mean_difference": 0.45, "mean_absolute_difference_as_percent_of_the_mean_size": 2.0, "mean_absolute_difference_in_changes_between_members_as_percent_of_their_mean_size": null}, "PBEsol against r²SCAN+rVV10": {"on_each_member's_sign": {"agree": 2, "disagree": 0}, "on_each_pair's_order": {"agree": 0, "disagree": 0, "too_close_to_tell": 1}, "mean_difference": 1.0, "mean_absolute_difference_as_percent_of_the_mean_size": 4.3, "mean_absolute_difference_in_changes_between_members_as_percent_of_their_mean_size": null}, "LDA against r²SCAN+rVV10": {"on_each_member's_sign": {"agree": 2, "disagree": 0}, "on_each_pair's_order": {"agree": 0, "disagree": 0, "too_close_to_tell": 1}, "mean_difference": -0.3, "mean_absolute_difference_as_percent_of_the_mean_size": 1.3, "mean_absolute_difference_in_changes_between_members_as_percent_of_their_mean_size": null}}}]}